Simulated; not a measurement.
{"formula": "TaSe4", "space_group": "P4/mcc", "property": "relaxed structure and formation energy", "method": {"name": "r²SCAN", "program": "dft", "known_error": "On compounds other than oxides and halides in our tests, it missed measured formation enthalpies by 0.06 eV per atom and volumes by 1.6% on average. Its competing phases and elements may have used any of our builds. Put on one zero, their energies agreed within 0.13 meV per atom in nine of ten, but about one magnetic run in fifty ended in another state."}, "notes": ["A learned potential took the relaxation's first steps, and DFT finished it. No distortion of lower symmetry was looked for, except any that an order of spins or orbitals brings, so the crystal may be unstable against one.", "The values with spin–orbit coupling rest on a further run, with no atom moved. All the others leave it out.", "The hull is built from a list of measured and predicted phases of these elements, in the same method. Most of those were relaxed by a learned potential and then loosely by DFT, which in a few left the potential's cell as it was.", "In our tests the cohesive energies of 22 transition metals missed by 0.4 eV per atom on average, and a compound carries its elements' errors in proportion.", "The states at the Fermi level are averaged over about 0.1 eV.", "The formation energy is relative to bcc Ta and trigonal Se.", "Our list of phases has no other structure of this formula, so none was compared."], "structure": {"cell": {"a": 5.968, "c": 6.433}, "sites": [["Ta", "2a", 0, 0, 0.25], ["Se", "8m", 0.1338, 0.3333, 0]], "relaxed_in": "r²SCAN", "before_relaxation": {"source": "a calculated one, made by putting other elements into a structure from the Materials Project or the Crystallography Open Database and relaxing it with the learned potential PET-OMat", "space_group": "P4/mcc", "cell": {"a": 6.021, "c": 6.301}, "sites": [["Ta", "2a", 0, 0, 0.25], ["Se", "8m", 0.1394, 0.3336, 0]]}}, "values": {"formation_energy_eV_per_atom": -0.553, "energy_above_hull_meV_per_atom": 46, "cohesive_energy_eV_per_atom": 4.17, "band_gap_eV": 0.0, "states_at_fermi_level_per_eV_per_atom": 0.24, "unenhanced_sommerfeld_coefficient_mJ_per_K2_per_mol_of_atoms": 0.56, "density_g_per_cm3": 7.2, "volume_Å3_per_atom": 22.91, "magnetic_order": "none", "formation_energy_with_spin_orbit_eV_per_atom": -0.549, "band_gap_with_spin_orbit_eV": 0.0, "states_at_fermi_level_with_spin_orbit_per_eV_per_atom": 0.24, "dimensions_of_bonding": 3, "is_polar": false, "nearest_neighbours_Å": {"Se–Se": 2.55, "Ta–Se": 2.68}, "neighbours": {"Ta": "8 Se at 2.68 Å and 2 Ta at 3.22 Å [TaSe₈ square antiprism]", "Se": "3 Se (1 at 2.55 and 2 at 3.03 Å) and 2 Ta at 2.68 Å"}, "lowest_mixture_of_other_formulas": [{"formula": "TaSe3", "space_group": "P2_1/m", "share_of_atoms": 0.8, "formation_energy_eV_per_atom": -0.749, "structure_is_from": "the Materials Project"}, {"formula": "Se", "share_of_atoms": 0.2}], "energy_above_that_mixture_meV_per_atom": 46}, "notes_on_the_results": {"notes": ["Through its 8 Se, Ta shares faces with 2 Ta.", "The relaxed crystal is itself among the listed phases, one built by analogy.", "No lower state came from starting with parallel spins.", "Its electrons could fill whole bands, but these overlap the next by at least 1.62 eV."]}, "run_times": {"relaxation_and_ground_state": ["The learned potential PET-MAD, first guess at the structure, which DFT may not use (10 atoms): 15 s on 4 vCPUs (AMD EPYC).", "r²SCAN single point, 5 runs (10 atoms): from 5 s (150 k-points, light settings) to 12 s (150 k-points, spin-polarised, light settings) on 4 vCPUs (AMD EPYC), summing to 46 s.", "r²SCAN relaxation (10 atoms, 192 k-points, 5 steps): 9 s on 16 vCPUs (AMD EPYC).", "r²SCAN single point with band energies (10 atoms, 192 k-points, bands at 113 k-points): 10 s on 16 vCPUs (AMD EPYC).", "r²SCAN single point with density of states (10 atoms, 5×5×5 k-mesh, 10×10×10 k-mesh for the density of states): 8 s on 16 vCPUs (AMD EPYC).", "r²SCAN+SOC single point with density of states (10 atoms, 5×5×5 k-mesh, 10×10×10 k-mesh for the density of states): 27 s on 16 vCPUs (AMD EPYC).", "Together these used 18 vCPU-minutes."]}}